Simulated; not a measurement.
{"formula": "Ba2GaMoO6", "space_group": "I4/mmm", "property": "altermagnetism and spin splitting", "method": {"name": "r²SCAN+U (U = 2.7 eV on Mo)", "program": "dft", "known_error": "Its classing of a given order agreed with a second analysis for all 137 antiferromagnets in our tests, so it is as sure as the calculated order and structure."}, "notes": ["In the calculated order, spins are opposed in half of the Mo–Mo pairs at 5.67 Å and in all at 5.71 Å. The real crystal's pattern can be another.", "The remaining notes are on the crystal's structure and ground state.", "The gap in r²SCAN+U may be too narrow, but a U on Mo or W can also open a gap in a crystal that is really a metal.", "r²SCAN+U can choose the wrong magnetic order, or give one to a crystal that really has none.", "A U can give moments to a compound with one d electron that really has none, as it does the metal SrVO₃, and VO₂, whose ions really pair."], "values": {"is_altermagnet": false, "largest_spin_moment_within_a_sphere_μB": 0.52}, "structure": {"cell": {"a": 5.707, "c": 7.96}, "sites": [["Ba", "4d", 0, 0.5, 0.25], ["Ga", "2a", 0, 0, 0], ["Mo", "2b", 0, 0, 0.5], ["O", "4e", 0, 0, 0.2602], ["O", "8h", 0.248, 0.248, 0]], "relaxed_in": "r²SCAN+U (U = 2.7 eV on Mo)", "starting_structure": "a calculated one from the Alexandria database"}, "ground_state": {"method": "r²SCAN+U", "program": "dft", "energy_above_hull_meV_per_atom": 42, "magnetic_order": "antiferromagnetic"}, "notes_on_the_results": {"notes": ["It isn't an altermagnet, since a translation takes one spin's atoms to the other's, which makes the two spins' bands the same at every k-point. None of the orders that were searched is one."]}}